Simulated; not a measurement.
{"formula": "SeS2", "space_group": "P1", "property": "effective masses", "method": {"name": "r²SCAN+rVV10 without spin–orbit coupling or phonons, as the bare bands' conductivity masses, averaged over each edge's carriers at 300 K", "program": "The DFT code and BoltzTraP2 26.3.1", "known_error": "In our tests against HSE06 with spin–orbit coupling, r²SCAN's mean masses were 8% off for the electrons of 12 semiconductors and 13% off for the holes of nine, which were mostly too light."}, "notes": ["A carrier's mass is the harmonic mean over directions.", "The distance to the next band is the least at one k-point, among the states within 0.1 eV of the edge.", "Coordinates of k are in the reciprocal axes of the conventional cell.", "The remaining notes are on the crystal's structure and ground state.", "The gap in r²SCAN+rVV10 is typically 20 to 30% too narrow, by our tests."], "values": {"electron_mass_mₑ": 1.3, "electron_masses_by_direction_mₑ": {"at 11° from c": 0.52, "at 17° from b": 3.4, "at 13° from the normal to the bc plane": 8.9}, "electron_density_of_states_mass_mₑ": 3.7, "effective_density_of_conduction_states_at_300_K_per_cm3": 1.8e+20, "conduction_bottom_at": "near k = (0.13, −0.52, 0.02)", "distance_to_the_next_conduction_band_eV": 0.45, "hole_mass_mₑ": 1.6, "hole_masses_by_direction_mₑ": {"at 13° from c": 0.94, "at 14° from the normal to the bc plane": 1.6, "at 20° from the normal to the ac plane": 4.9}, "hole_density_of_states_mass_mₑ": 2.2, "effective_density_of_valence_states_at_300_K_per_cm3": 8.1e+19, "valence_top_at": "zone-boundary point k = (0.5, −0.5, 0)", "distance_to_the_next_valence_band_eV": 0.62}, "structure": {"cell": {"a": 5.006, "b": 6.242, "c": 6.708, "alpha": 111.83, "beta": 101.57, "gamma": 110.14}, "sites": [["Se", "1a", 0, 0, 0], ["Se", "1a", 0.5018, 0.7573, 0.4695], ["S", "1a", 0.2231, 0.1607, 0.3757], ["S", "1a", 0.5373, 0.6671, 0.9364], ["S", "1a", 0.6181, 0.1232, 0.4623], ["S", "1a", 0.6185, 0.5357, 0.1529]], "relaxed_in": "r²SCAN+rVV10", "starting_structure": "a calculated one from the Alexandria database"}, "ground_state": {"method": "r²SCAN+rVV10", "program": "dft", "energy_above_hull_meV_per_atom": 107, "magnetic_order": "none"}, "notes_on_the_results": {"notes": ["The remaining notes are on the crystal's structure and ground state.", "Another structure of this formula, one from Alexandria in space group P1 too but with its atoms arranged differently, lies 62 meV per atom below the crystal."]}, "run_times": {"this_property": ["r²SCAN+rVV10 single point with band energies, 5 runs (6 atoms, 60 k-points): from 5 s (bands at 265 k-points) to 16 s (bands at 170 k-points) on 16 vCPUs (Intel Xeon), summing to 44 s.", "r²SCAN+rVV10 single point with band energies (6 atoms, 60 k-points, bands at 1 k-point): 8 s on 4 vCPUs (Intel Xeon).", "BoltzTraP2, band interpolation and Boltzmann transport (6 atoms, 3 bands, 693 irreducible k-points): 13 s on 4 vCPUs (AMD EPYC).", "Together these used 13 vCPU-minutes."]}}